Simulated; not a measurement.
{"formula": "Fe", "space_group": "Im-3m", "property": "sound speeds, the Debye temperature, and rough estimates of the thermal conductivity", "method": {"name": "Christoffel's equation for sound, starting from the crystal as relaxed in revTPSS", "program": "VASP 6.6.1", "in_general": "The elastic constants, from strained cells in the ground state's own method, give the speeds and the Debye temperature. Cahill's model gives the conductivity of a glass, and Slack's formula a rough one for the crystal, with no scattering calculated and the anharmonicity guessed from Poisson's ratio. In our test on 51 measured crystals, with r²SCAN's elastic constants, Slack's was typically off by a factor of 2.6, either way. The ground state's own program gives the stresses. Our own scripts fit the elastic constants to them, and apply the published formulas."}, "values": {"longitudinal_sound_speed_of_a_polycrystal_in_km/s": null, "shear_sound_speed_of_a_polycrystal_in_km/s": null, "Debye_mean_of_the_sound_speeds_in_km/s": null, "highest_sound_speed_in_any_direction_in_km/s": null, "lowest_sound_speed_in_any_direction_in_km/s": null, "acoustic_impedance_of_a_polycrystal_in_MRayl": null, "Debye_temperature_from_the_elastic_constants_in_K": null, "least_lattice_thermal_conductivity_at_300_K_by_Cahill's_model_in_W/(m_K)": null, "lattice_thermal_conductivity_at_300_K_by_Slack's_formula_in_W/(m_K)": null}, "structure": {"cell": {"a": 2.79}, "sites": [["Fe", "2a", 0, 0, 0]], "relaxed_in": "revTPSS", "starting_structure": "a measured one from the Crystallography Open Database"}, "notes_on_the_results": {"notes": ["Sound, from the elastic constants by VASP's revTPSS: not settled. A strained cell lies 1.8 meV per atom higher than it would if its stress were linear in the strain, so the stresses give no reliable elastic constants. That can happen where a strain lets an open shell's orbitals or spins settle into another state, or where the crystal is near an instability."]}, "run_times": {"this_calculation": ["The learned potential PET-OMat, finite-difference Hessian to precondition DFT's relaxation, 3 runs (1 atom): 1 s each on 4 vCPUs (Intel Xeon), summing to 3 s.", "VASP, revTPSS relaxation in a fixed cell for the elastic constants, 2 runs (1 atom, 34×34×34 k-mesh, spin-polarised, 1 step): 5.9 to 6.8 min each on 32 vCPUs.", "VASP, revTPSS relaxation in a fixed cell for the elastic constants (1 atom, 34×34×34 k-mesh, spin-polarised, 1 step): 90 s on 16 vCPUs (AMD EPYC).", "Together these used 7.2 vCPU-hours."]}}